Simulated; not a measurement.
{"formula": "Y3Ru2Sn3", "space_group": "C2/m", "property": "relaxed structure and formation energy", "method": {"name": "r²SCAN", "program": "dft", "known_error": "On alloys and other crystals with few anions or none in our tests, it missed measured formation enthalpies by 0.05 eV per atom and volumes by 1.5% on average. Its competing phases and elements may have used any of our builds. Put on one zero, their energies agreed within 0.13 meV per atom in nine of ten, but about one magnetic run in fifty ended in another state."}, "notes": ["A learned potential took the relaxation's first steps, and DFT finished it. No distortion of lower symmetry was looked for, except any that an order of spins or orbitals brings, so the crystal may be unstable against one.", "The values with spin–orbit coupling rest on a further run, with no atom moved. All the others leave it out.", "The hull is built from a list of measured and predicted phases of these elements, in the same method. Most of those were relaxed by a learned potential and then loosely by DFT, which in a few left the potential's cell as it was.", "In our tests the cohesive energies of 22 transition metals missed by 0.4 eV per atom on average, and a compound carries its elements' errors in proportion.", "The states at the Fermi level are averaged over about 0.1 eV.", "A label such as Y1 counts that element's sites, in the structure's order.", "The formation energy is relative to hcp Y (ferromagnetic in r²SCAN, unlike the real metal; the moments lower that metal by about 40 meV per Y atom), hcp Ru and grey Sn.", "Our list of phases has no other structure of this formula, so none was compared.", "r²SCAN puts grey tin, the reference for Sn, about 0.1 eV per atom too far below white tin, the metal (against the real difference in Mehl et al., arXiv:2010.07168). So a metal's formation energy can be about 0.1 eV too high for each Sn atom, as our fit to measured intermetallics also finds, with a wide scatter. That changes its energy above the hull only where elemental Sn is a competing phase."], "structure": {"cell": {"a": 15.948, "b": 4.688, "c": 5.167, "beta": 100.54}, "sites": [["Y", "2a", 0, 0, 0], ["Y", "4i", 0.1679, 0, 0.5821], ["Ru", "4i", 0.2091, 0, 0.1022], ["Sn", "2d", 0, 0.5, 0.5], ["Sn", "4i", 0.3639, 0, 0.9301]], "relaxed_in": "r²SCAN", "before_relaxation": {"source": "a calculated one from the Alexandria database", "space_group": "C2/m", "cell": {"a": 15.957, "b": 4.696, "c": 5.228, "beta": 100.94}, "sites": [["Y", "2a", 0, 0, 0], ["Y", "4i", 0.168, 0, 0.5825], ["Ru", "4i", 0.2108, 0, 0.1046], ["Sn", "2d", 0, 0.5, 0.5], ["Sn", "4i", 0.3655, 0, 0.9276]]}}, "values": {"formation_energy_eV_per_atom": -0.566, "energy_above_hull_meV_per_atom": 115, "cohesive_energy_eV_per_atom": 4.91, "band_gap_eV": 0.0, "states_at_fermi_level_per_eV_per_atom": 0.5, "unenhanced_sommerfeld_coefficient_mJ_per_K2_per_mol_of_atoms": 1.17, "density_g_per_cm3": 7.21, "volume_Å3_per_atom": 23.74, "magnetic_order": "none", "formation_energy_with_spin_orbit_eV_per_atom": -0.566, "band_gap_with_spin_orbit_eV": 0.0, "states_at_fermi_level_with_spin_orbit_per_eV_per_atom": 0.5, "dimensions_of_bonding": 3, "is_polar": false, "nearest_neighbours_Å": {"Ru–Sn": 2.61, "Y–Ru": 2.65, "Y–Sn": 3.17, "Sn–Sn": 3.32}, "neighbours": {"Y1": "8 Sn (4 at 3.17 and 4 at 3.49 Å), 2 Ru at 3.28 Å and 4 Y (2 at 3.64 and 2 at 3.73 Å)", "Y2": "4 Ru (1 at 2.65, 1 at 2.68 and 2 at 3.29 Å, the nearest two 152° apart), 7 Sn at 3.31 to 3.55 Å and 4 Y (1 at 3.64 and 3 at 3.73 Å)", "Ru": "3 Sn (2 at 2.61 and 1 at 2.77 Å), 5 Y (2 at 2.65 to 2.68 and 3 at 3.28 to 3.29 Å) and 2 Ru at 2.97 Å", "Sn1": "4 Sn (2 at 3.32 and 2 at 3.38 Å) and 8 Y (4 at 3.49 and 4 at 3.53 Å)", "Sn2": "3 Ru (2 at 2.61 and 1 at 2.77 Å), 3 Y (2 at 3.17 and 1 at 3.31 Å) and 2 Sn at 3.32 and 3.38 Å [4 more Y at 3.50 to 3.55 Å]"}, "lowest_mixture_of_other_formulas": [{"formula": "YRuSn", "space_group": "P4/nmm", "share_of_atoms": 0.75, "formation_energy_eV_per_atom": -0.623, "structure_is_from": "Alexandria"}, {"formula": "YSn", "space_group": "Cmcm", "share_of_atoms": 0.25, "formation_energy_eV_per_atom": -0.853, "structure_is_by_analogy": true}], "energy_above_that_mixture_meV_per_atom": 115}, "notes_on_the_results": {"notes": ["No lower state came from starting with parallel or opposed spins."]}, "run_times": {"relaxation_and_ground_state": ["The learned potential PET-MAD, first guess at the structure, which DFT may not use (8 atoms): 16 s on 4 vCPUs (AMD EPYC).", "r²SCAN single point, 3 runs (8 atoms): from 6 s (196 k-points, light settings) to 8 s (60 k-points, spin-polarised) on 4 vCPUs (AMD EPYC), summing to 21 s.", "r²SCAN single point, 9 runs: from 6 s (8 atoms, 540 k-points) to 32 s (16 atoms, 98 k-points, spin-polarised, light settings) on 16 vCPUs, summing to 2.2 min.", "r²SCAN relaxation (8 atoms, 240 k-points, 6 steps): 16 s on 16 vCPUs (Intel Xeon).", "r²SCAN single point with band energies (8 atoms, 240 k-points, bands at 341 k-points): 12 s on 16 vCPUs (Intel Xeon).", "r²SCAN single point with density of states (8 atoms, 120 k-points, 960-point k-mesh for the density of states): 14 s on 16 vCPUs (Intel Xeon).", "r²SCAN+SOC single point with density of states (8 atoms, 120 k-points, 960-point k-mesh for the density of states): 40 s on 16 vCPUs (Intel Xeon).", "Together these used 60 vCPU-minutes."]}}